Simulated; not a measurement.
{"formula": "Ta2RhTe6", "space_group": "C2/m", "property": "orbital make-up of the electronic states", "method": {"name": "r²SCAN+rVV10, with Löwdin's projections of the states", "program": "our DFT code", "known_error": "In our tests on 61 crystals, our DFT code and VASP agreed within 0.05 eV on a centre and 1 point on a share nine times in ten, but another choice of orbitals often changes a share by 10 to 60% of itself, and typically moves a centre by 0.1 eV, or by 0.3 for an early metal's d and 0.7 for a metal's p."}, "notes": ["Our DFT code projects the states on free atoms' orbitals, made orthogonal by Löwdin's method, and our own script averages over energy, so counts and shares are approximate.", "A shell's centre is the mean energy of the middle 80% of its filled states, over all its element's atoms, and its marks are the means around their 10% and 90% points. Its count includes its share of the bonds, so a formally empty shell has one too.", "Energies are from the Fermi level, and states are counted down to −12 eV, or −17 for Ta 5d, Te 5s and Te 5p. A shell may have gaps between its marks, so its centre is a mean and needn't be a level. Weight in a distant band can pull a mark far out, and the centre too.", "Densities of states are of both spins, and are converged to about 5%, except beside narrow peaks and in dips. Those at the Fermi level are averaged over about 0.1 eV, so beside a steep edge they take in its tail.", "The rest of the states lies in shells that aren't named, such as most elements' outer s, or in no orbital, as between the atoms. Most metals' empty p shells aren't projected on, so their neighbours' counts and shares take in part of that weight.", "These states are calculated without spin–orbit coupling, which would split Ta 5d and Te 5p."], "values": {"filled_shells": {"Rh 4d": {"electrons_per_atom": 8.4, "centre_eV": -2.6, "lower_mark_eV": -4.7, "upper_mark_eV": -0.9}, "Ta 5d": {"electrons_per_atom": 4.1, "centre_eV": -2.33, "lower_mark_eV": null, "upper_mark_eV": -0.4}, "Te 5s": {"electrons_per_atom": 1.8, "centre_eV": -11.37, "lower_mark_eV": -12.4, "upper_mark_eV": -7.4}, "Te 5p": {"electrons_per_atom": 4.1, "centre_eV": -3.04, "lower_mark_eV": -5.3, "upper_mark_eV": -0.8}}, "states_at_the_fermi_level_per_eV_per_atom": 0.43, "mean_states_per_eV_per_atom_in_ranges_from_the_fermi_level": {"−1.5 to 0 eV": 0.82, "−0.3 to 0 eV": 0.6, "0 to 0.3 eV": 0.41, "0 to 1.5 eV": 0.33}, "shares_at_the_fermi_level_percent": {"Te 5p": 48, "Ta 5d": 39, "Rh 4d": 8, "Te 5s": 2, "the rest": 3}, "states_at_the_fermi_level_per_eV_per_atom_of_its_element": {"Rh 4d": 0.31, "Ta 5d": 0.76, "Te 5s": 0.014, "Te 5p": 0.31}}, "structure": {"cell": {"a": 15.014, "b": 3.613, "c": 9.091, "beta": 105}, "sites": [["Rh", "2a", 0, 0, 0], ["Ta", "4i", 0.3164, 0, 0.6227], ["Te", "4i", 0.1278, 0, 0.5684], ["Te", "4i", 0.18, 0, 0.1334], ["Te", "4i", 0.4941, 0, 0.2079]], "relaxed_in": "r²SCAN+rVV10", "starting_structure": "a calculated one from the Alexandria database"}, "ground_state": {"method": "r²SCAN+rVV10", "program": "our DFT code", "energy_above_hull_meV_per_atom": 66, "magnetic_order": "none"}, "notes_on_the_results": {"notes": ["Part of Ta 5d lies far down, among the s bands, which pull its lower mark down to −7.0 eV, so that isn't given as a value.", "Within 1.5 eV of the Fermi level the density of states, per eV and atom and averaged over about 0.1 eV, is highest (1.03) at −1.20 eV. Within 1.5 eV of the Fermi level it is lowest (0.23) at +1.35 eV."]}, "run_times": {"this_property": ["Our DFT code, r²SCAN+rVV10 single point with density of states (9 atoms, 400 k-points, 2,888-point k-mesh for the density of states): 81 s on 16 vCPUs (AMD EPYC)."]}}